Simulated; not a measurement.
{"series": "Scattering at the faces of Rh (fcc), with one adsorbed H in the cell", "what_changes": "the face", "about": "These values are gathered from the members' own records, and the series may have further members that aren't given here. A pair of members is compared in the methods that have both. The methods disagree on it if two put it in opposite orders, each by more than any stated margin, and it's otherwise too close to tell if one is within that margin. Signs are counted likewise. A percentage is null where the mean size is within the margin. Agreement between methods doesn't show that they're right.", "quantities": [{"quantity": "the defect's cross-section, in Å²", "methods_and_checks": ["Plane-wave PAW DFT in the DFT code gave the probabilities with which the face reflects each Bloch state at the Fermi level of a half-infinite crystal into each other one. Boltzmann's equation then gave what that costs a current along the face, with the crystal's own band velocities and one mean free path for all states. Nothing is fitted. Structures were relaxed in r²SCAN (with rVV10 under a sheet), in cells about 1 nm wide, but for steps and ordered layers. A learned potential first relaxed any defects and roughness, and annealed or melted any cover that was laid at random, which may have ordered. All methods share those structures. Faces and their endings were chosen by their geometry, and not by their energies. drift_lost is 0 for a face that keeps every electron's velocity along it, and 1 for a diffuse one, and it passes 1 where electrons are turned back. One minus it is the specularity that gives a thick film the same resistivity under Fuchs' boundary condition on this crystal's own Fermi surface. That isn't the one that the free-electron formula would fit, nor the share that keeps its wavevector. The added resistivity times the thickness is for one such face on a film that is much thicker than the mean free path, and doesn't depend on that path. Both are means over the current's directions in the face, unless one is named. A point defect's cross-section is the rise in drift_lost over the flat bare face's, times the area for each defect. The atoms are frozen. Left out are roughness on scales beyond the cell, any conduction by surface states or by a covering layer itself, collisions while an electron lingers at the face, and a thin film's own quantised bands. This method missed its lab check. The main method differed from 14 measured rises in resistivity of thin single-crystal films, of 6 elemental metals, by a factor of 1.8 on average (all too low), with a guessed roughness or cover and the other face diffuse. In the one magnet it was over fourfold too low. It differed from 12 measured effects of covering or roughening a face by a factor of 2.0 on average, and on differences between one metal's covers did hardly better than predicting none. Nearly all of those measurements are from one laboratory. No compound has a firm check. Earlier calculations of scattering at faces missed too. For adsorbates in eight small cells, a cutoff of 570 eV, a thicker slab and a denser self-consistent mesh each moved drift_lost by at most 1.5%, four times the summed k-points by at most 3% (but one bare face's by 7%), and a deeper and finer relaxation by at most 6%. Cells 1.5 times as wide moved it by at most 3% for four rough faces and by +13% for an oxidised one, and raised four lone adsorbates' cross-sections by 0 to 23%. A smearing of 0.2 eV can itself change a face's reflections. Quantum wave packets, in tight-binding models fitted to DFT, were run on wide unrelaxed films 4 to 10 nm thick, with a lifetime of 15 fs. Their rise over the bulk's resistivity was the following multiple of this model's for the same finite film: 1.07 to 1.4 for rough Cu(111) and Cu(100), 1.4 to 1.6 for rough Rh(111), 1.6 to 2.4 for rough Mo(100), 0.8 to 0.9 for flat Cu(111), 1.2 to 1.3 for flat Rh(111), and 1.6 to 1.9 for flat Mo(100). On flat Cu(100) they gave a rise of 2 to 4%, where this model gives under 0.5%."], "members": [{"member": "Rh(111)", "note": "It has one in each 100 Å².", "r²SCAN": 2.0, "PBEsol": 1.9, "LAK": 2.2}, {"member": "Rh(100)", "note": "It has one in each 116 Å².", "r²SCAN": 4.5, "PBEsol": 4.8, "LAK": 4.4}, {"member": "Rh(110)", "note": "It has one in each 123 Å².", "r²SCAN": 2.2, "PBEsol": 3.3, "LAK": 2.1}], "agreement": {"margin": 1.5, "all methods": {"on_each_member's_sign": {"agree": 3, "disagree": 0}, "on_each_pair's_order": {"agree": 1, "disagree": 0, "too_close_to_tell": 2}}, "PBEsol against r²SCAN": {"on_each_member's_sign": {"agree": 3, "disagree": 0}, "on_each_pair's_order": {"agree": 1, "disagree": 0, "too_close_to_tell": 2}, "mean_difference": 0.433, "mean_absolute_difference_as_percent_of_the_mean_size": 17.2, "mean_absolute_difference_in_changes_between_members_as_percent_of_their_mean_size": 48.0}, "LAK against r²SCAN": {"on_each_member's_sign": {"agree": 3, "disagree": 0}, "on_each_pair's_order": {"agree": 2, "disagree": 0, "too_close_to_tell": 1}, "mean_difference": 0.0, "mean_absolute_difference_as_percent_of_the_mean_size": 4.6, "mean_absolute_difference_in_changes_between_members_as_percent_of_their_mean_size": 12.0}}}, {"quantity": "the rise in resistivity times thickness for one defect on each nm², in µΩ cm nm", "methods_and_checks": ["Plane-wave PAW DFT in the DFT code gave the probabilities with which the face reflects each Bloch state at the Fermi level of a half-infinite crystal into each other one. Boltzmann's equation then gave what that costs a current along the face, with the crystal's own band velocities and one mean free path for all states. Nothing is fitted. Structures were relaxed in r²SCAN (with rVV10 under a sheet), in cells about 1 nm wide, but for steps and ordered layers. A learned potential first relaxed any defects and roughness, and annealed or melted any cover that was laid at random, which may have ordered. All methods share those structures. Faces and their endings were chosen by their geometry, and not by their energies. drift_lost is 0 for a face that keeps every electron's velocity along it, and 1 for a diffuse one, and it passes 1 where electrons are turned back. One minus it is the specularity that gives a thick film the same resistivity under Fuchs' boundary condition on this crystal's own Fermi surface. That isn't the one that the free-electron formula would fit, nor the share that keeps its wavevector. The added resistivity times the thickness is for one such face on a film that is much thicker than the mean free path, and doesn't depend on that path. Both are means over the current's directions in the face, unless one is named. A point defect's cross-section is the rise in drift_lost over the flat bare face's, times the area for each defect. The atoms are frozen. Left out are roughness on scales beyond the cell, any conduction by surface states or by a covering layer itself, collisions while an electron lingers at the face, and a thin film's own quantised bands. This method missed its lab check. The main method differed from 14 measured rises in resistivity of thin single-crystal films, of 6 elemental metals, by a factor of 1.8 on average (all too low), with a guessed roughness or cover and the other face diffuse. In the one magnet it was over fourfold too low. It differed from 12 measured effects of covering or roughening a face by a factor of 2.0 on average, and on differences between one metal's covers did hardly better than predicting none. Nearly all of those measurements are from one laboratory. No compound has a firm check. Earlier calculations of scattering at faces missed too. For adsorbates in eight small cells, a cutoff of 570 eV, a thicker slab and a denser self-consistent mesh each moved drift_lost by at most 1.5%, four times the summed k-points by at most 3% (but one bare face's by 7%), and a deeper and finer relaxation by at most 6%. Cells 1.5 times as wide moved it by at most 3% for four rough faces and by +13% for an oxidised one, and raised four lone adsorbates' cross-sections by 0 to 23%. A smearing of 0.2 eV can itself change a face's reflections. Quantum wave packets, in tight-binding models fitted to DFT, were run on wide unrelaxed films 4 to 10 nm thick, with a lifetime of 15 fs. Their rise over the bulk's resistivity was the following multiple of this model's for the same finite film: 1.07 to 1.4 for rough Cu(111) and Cu(100), 1.4 to 1.6 for rough Rh(111), 1.6 to 2.4 for rough Mo(100), 0.8 to 0.9 for flat Cu(111), 1.2 to 1.3 for flat Rh(111), and 1.6 to 1.9 for flat Mo(100). On flat Cu(100) they gave a rise of 2 to 4%, where this model gives under 0.5%."], "members": [{"member": "Rh(111)", "note": "It has one in each 100 Å².", "r²SCAN": 0.1, "PBEsol": 0.1, "LAK": 0.11}, {"member": "Rh(100)", "note": "It has one in each 116 Å².", "r²SCAN": 0.3, "PBEsol": 0.32, "LAK": 0.29}, {"member": "Rh(110)", "note": "It has one in each 123 Å².", "r²SCAN": 0.13, "PBEsol": 0.2, "LAK": 0.12}], "agreement": {"margin": 0.2, "all methods": {"on_each_member's_sign": {"agree": 1, "disagree": 0, "too_close_to_tell": 2}, "on_each_pair's_order": {"agree": 0, "disagree": 0, "too_close_to_tell": 3}}, "PBEsol against r²SCAN": {"on_each_member's_sign": {"agree": 1, "disagree": 0, "too_close_to_tell": 2}, "on_each_pair's_order": {"agree": 0, "disagree": 0, "too_close_to_tell": 3}, "mean_difference": 0.03, "mean_absolute_difference_as_percent_of_the_mean_size": null, "mean_absolute_difference_in_changes_between_members_as_percent_of_their_mean_size": null}, "LAK against r²SCAN": {"on_each_member's_sign": {"agree": 1, "disagree": 0, "too_close_to_tell": 2}, "on_each_pair's_order": {"agree": 0, "disagree": 0, "too_close_to_tell": 3}, "mean_difference": -0.00333, "mean_absolute_difference_as_percent_of_the_mean_size": null, "mean_absolute_difference_in_changes_between_members_as_percent_of_their_mean_size": null}}}]}